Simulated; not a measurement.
{"formula": "CaCuSb2", "space_group": "P4/nmm", "property": "Bader charges", "method": {"name": "r²SCAN, with Bader's analysis of the density", "program": "our DFT code", "known_error": "In our tests on over 100 crystals, our DFT code's and VASP's mean charges of an element differed by 0.01 e in the median, and by about 0.3 e at most, in perchlorates, where our DFT code's match a calculation with all the electrons."}, "notes": ["Sites are numbered by element in the order of the structure's list, and are given only where an element's atoms differ by 0.05 e or more.", "A Bader charge is not an oxidation state: in a salt it's usually smaller, and in an alloy it also counts how the atoms share the space.", "Our own script averages the atoms' charges, and gives any maximum of the density on a bond between two like atoms of a non-metal or metalloid to those atoms.", "Electrons between the atoms, as in an electride, count as an atom's unless the density has a maximum there.", "The values leave out spin–orbit coupling."], "structure": {"origin_choice": 2, "cell": {"a": 4.352, "c": 10.141}, "sites": [["Ca", "2c", 0.25, 0.25, 0.2455], ["Cu", "2a", 0.75, 0.25, 0], ["Sb", "2b", 0.75, 0.25, 0.5], ["Sb", "2c", 0.25, 0.25, 0.8571]], "relaxed_in": "r²SCAN", "starting_structure": "a calculated one from the Alexandria database"}, "values": {"mean_charges_e": {"Ca": 1.4, "Cu": -0.12, "Sb": -0.64}, "charges_of_unlike_sites_e": {"Sb1": -0.54, "Sb2": -0.73}, "mean_basin_volumes_Å3": {"Ca": 14.3, "Cu": 15.7, "Sb": 33.0}}, "ground_state": {"method": "r²SCAN", "program": "our DFT code", "energy_above_hull_meV_per_atom": 44, "magnetic_order": "none"}, "run_times": {"this_property": ["Our DFT code, r²SCAN single point with Bader charges (8 atoms, 486 k-points): 19 s on 4 vCPUs (AMD EPYC)."]}}